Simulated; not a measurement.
{"film": "amorphous In₂O₃", "defect": "one added H", "method": "Plane-wave PAW DFT in VASP 6.6.1, with the potentials In_d, Ga_d_GW, Zn, O and H, at 450 eV, in a periodic amorphous cell of about 72 metal atoms, made self-consistent at the one k-point (¼, ¼, ¼). Each run begins with a rough one in PBEsol, which in a charged cell gives a BRMIX warning, as it starts from neutral atoms. Every run is a single point at a structure that r²SCAN relaxed in our DFT code, in a cell that a learned potential had quenched. A defect's structure is a minimum from a search about one site. It needn't be the lowest there, nor its charge the stable one. The cell has one defect for about 100 O, and a uniform background cancels any charge. Its O are matched to the perfect film's by the least movement, which also names any vacant site, and a distance from the defect is from the nearest of that site and its H. The O K edge is the absorption of X-rays by one O's 1s electron, in the dipole approximation, as the mean of three polarisations. The cell is made self-consistent, without spin, with a whole 1s electron or half of one taken from that O and from the cell, in the meta-GGA r²SCAN or LAK. With that density held, the empty levels are found at four special k-points. A line's energy is its level, plus the cost in total energy of the whole hole in the same functional, plus one constant for each method, which puts crystalline ZnO's highest peak at 537.6 eV, the median of seven published spectra, which span 1.1 eV. Lines are Gaussians, 1 eV wide at half height, and there are no vibrations or excitations of a second electron. Everything is for 528 to 548 eV. The edge is where the cross-section first reaches 0.25 Mb, the mean energy is weighted by it, and a peak is a maximum that stands out by 3% of the highest. An initial-state shift is the depth of r²SCAN's 1s level with no hole, less the mean in the perfect cell. For that, the levels of the half of the atoms that lie furthest from the defect are aligned with the perfect cell's. The O is the hydroxyl's, or at a vacancy the one within 4 Å whose level the vacancy changes most, up or down. It's compared with the O at the same site of the perfect film. A film's spectrum would be the mean over all its O. The initial-state shifts aren't corrected for the charged defect's periodic images or background. In, Ga and Zn count as bonded to O within 2.65, 2.35 and 2.5 Å, and to H within 2.45, 2.2 and 2.25, and H to O within 1.3.", "film's_making": "The film is modelled by 7 cubic, periodic and stoichiometric cells of 180 atoms, with no surface and no hydrogen of their own. A learned potential cooled each from a melt, at 30 K/ps from 1,900 to 700 K, at no pressure. Most compositions were cooled more slowly, but those like this one then tend to crystallise. 5 more of this film's cells were dropped for beginning to crystallise. r²SCAN relaxed the cells to zero pressure, though a cube keeps a shear stress of about 1 GPa, and aged them: it put a vacancy (neutral, and +2) or a proton at each O, or a hydride beside each metal atom, relaxed, undid that and relaxed again, and kept any form that was over 0.04 eV lower with no O–O or metal–metal bond. A wider search can still find lower ones. A sputtered or ALD film isn't made so, and its structure may differ.", "known_errors": "At three sites in r²SCAN with a whole hole, a 3×3×3 mesh in place of the four k-points changed the cross-section by 1% on average, and moved the edge and peaks by at most 0.1 eV, though a faint peak can come or go. No larger cell was tried, and no second code has repeated a spectrum.", "lab_check": "Six measured peaks of crystalline β-Ga₂O₃, In₂O₃ and Mg(OH)₂ were compared with our nearest ones. On the scale that we had fixed beforehand, from the highest peaks of ZnO and MgO, r²SCAN's with a whole hole were 1.0 eV off on average, or 30% of the peaks' spacing, which misses our bar of 15%. That matched different peaks of MgO, so after seeing the spectra we set the scale here on ZnO alone. On it the miss is 0.5 eV (15%) with a whole hole in either functional, which is no fresh test. Half a hole does as well on the oxides, but gives no separate first peak in the hydroxide. The heights weren't checked, and we found no measured spectrum of a film like these or of a defect.", "series": "O K edges: added H atoms in amorphous In₂O₃", "cell": {"name": "cell 6, site 162", "atoms_with_no_defect": "In72 O108", "side_Å": 13.45, "film's_density_g/cm³": 6.77}, "charge": "+1", "hydrogen_is": "a hydroxyl", "atoms_within_4_Å_of_the_defect_or_described_below,_by_their_numbers_in_this_cell,_xyz_in_Å": "H 180: 0.00 0.00 0.00; O 163: -0.37 -0.81 -0.42; O 84: -0.26 1.72 -0.40; In 28: -1.83 0.60 -1.43; In 40: 1.24 -1.98 -1.40; In 50: -0.99 -2.30 1.16; In 24: 1.21 1.94 -1.86; O 179: -1.63 -0.69 2.42; O 136: 1.59 -0.05 -2.61; O 122: 0.52 -3.31 0.06; O 75: -3.42 0.09 -0.15; O 76: 3.14 -1.72 -0.40; O 80: -0.92 1.17 -3.29; O 127: 1.72 0.30 3.22; In 52: -1.48 3.39 0.02; In 32: -3.23 0.52 1.96; O 91: -2.39 2.45 1.71; O 112: -2.39 -3.01 -0.31; In 47: -0.08 -0.44 3.87; O 134: 0.14 -2.64 2.93", "O": "atom 163", "is": "a hydroxyl's O", "neighbours_(and_how_many_O_each_metal_has)": "In at 2.22 Å (6 O), In at 2.25 Å (6 O), In at 2.27 Å (6 O); H at 0.985 Å", "from_the_defect_Å": 0.98, "in_the_perfect_film": "In at 2.03 Å (5 O), In at 2.06 Å (6 O), In at 2.12 Å (6 O)", "moved_from_there_Å": 0.17, "initial-state_shift_in_r²SCAN_eV": 0.94, "of_which_the_change_from_the_perfect_film_eV": 1.63, "absorption_in_the_perfect_film": {"cross-section_in_Mb_at_every_0.5_eV_from_528_eV": {"r²SCAN, whole hole": "0.00 0.00 0.00 0.02 0.05 0.10 0.22 0.39 0.53 0.64 0.72 0.68 0.64 0.69 0.75 0.72 0.62 0.58 0.61 0.60 0.59 0.62 0.65 0.64 0.57 0.53 0.57 0.54 0.42 0.38 0.37 0.36 0.35 0.35 0.34 0.34 0.35 0.34 0.34 0.33 0.31", "r²SCAN, half a hole": "0.00 0.00 0.02 0.04 0.08 0.16 0.28 0.39 0.50 0.61 0.70 0.71 0.71 0.79 0.86 0.82 0.73 0.72 0.74 0.71 0.69 0.71 0.72 0.72 0.70 0.73 0.76 0.64 0.54 0.49 0.45 0.43 0.42 0.41 0.40 0.40 0.39 0.40 0.37 0.34 0.34", "LAK, whole hole": "0.00 0.00 0.00 0.02 0.05 0.11 0.24 0.40 0.53 0.64 0.71 0.69 0.70 0.78 0.77 0.64 0.53 0.53 0.57 0.56 0.56 0.60 0.63 0.61 0.55 0.50 0.53 0.52 0.43 0.39 0.37 0.35 0.35 0.34 0.32 0.33 0.34 0.33 0.33 0.32 0.31"}, "peaks_in_eV_(and_Mb)": {"r²SCAN, whole hole": "533.1 (0.72), 535.1 (0.76), 537.1 (0.61), 539.2 (0.65), 541.1 (0.58)", "r²SCAN, half a hole": "535.1 (0.86), 536.9 (0.74), 539.1 (0.73), 540.8 (0.77)", "LAK, whole hole": "533.1 (0.71), 534.7 (0.80), 539.1 (0.63), 541.2 (0.54)"}, "edge_eV": {"r²SCAN, whole hole": 531.08, "r²SCAN, half a hole": 530.9, "LAK, whole hole": 531.04}, "mean_energy_eV": {"r²SCAN, whole hole": 538.41, "r²SCAN, half a hole": 538.53, "LAK, whole hole": 538.34}}, "absorption_with_the_defect": {"cross-section_in_Mb_at_every_0.5_eV_from_528_eV": {"r²SCAN, whole hole": "0.00 0.00 0.00 0.00 0.00 0.00 0.00 0.01 0.02 0.06 0.16 0.34 0.54 0.74 0.93 1.03 1.03 0.98 0.95 0.86 0.83 0.86 0.84 0.87 0.86 0.80 0.69 0.60 0.58 0.56 0.54 0.50 0.42 0.35 0.31 0.31 0.32 0.32 0.29 0.29 0.31", "r²SCAN, half a hole": "0.00 0.00 0.00 0.00 0.00 0.00 0.01 0.02 0.05 0.10 0.20 0.33 0.47 0.62 0.74 0.77 0.75 0.82 0.95 0.91 0.80 0.82 0.92 1.00 1.05 1.02 0.90 0.83 0.80 0.81 0.82 0.75 0.60 0.47 0.42 0.42 0.40 0.36 0.34 0.35 0.37", "LAK, whole hole": "0.00 0.00 0.00 0.00 0.00 0.00 0.00 0.01 0.02 0.06 0.15 0.33 0.56 0.81 1.04 1.12 1.03 0.90 0.83 0.78 0.78 0.79 0.77 0.81 0.83 0.79 0.69 0.59 0.57 0.55 0.52 0.50 0.44 0.36 0.31 0.31 0.33 0.33 0.29 0.28 0.31"}, "peaks_in_eV_(and_Mb)": {"r²SCAN, whole hole": "535.7 (1.04), 539.7 (0.87)", "r²SCAN, half a hole": "537.1 (0.97), 540.1 (1.05)", "LAK, whole hole": "535.4 (1.12), 539.9 (0.83)"}, "edge_eV": {"r²SCAN, whole hole": 533.26, "r²SCAN, half a hole": 533.2, "LAK, whole hole": 533.3}, "mean_energy_eV": {"r²SCAN, whole hole": 539.29, "r²SCAN, half a hole": 539.9, "LAK, whole hole": 539.27}}, "change_from_the_perfect_film_eV": {"edge": {"r²SCAN, whole hole": 2.18, "r²SCAN, half a hole": 2.3, "LAK, whole hole": 2.26}, "mean energy": {"r²SCAN, whole hole": 0.87, "r²SCAN, half a hole": 1.37, "LAK, whole hole": 0.93}}, "run_times": ["r²SCAN ground state, with core levels and field gradients, in VASP, 2 runs (180 to 181 atoms): 550 to 702 s each on 16 vCPUs (AMD EPYC).", "r²SCAN single point with a core hole, and its absorption at that density, in VASP, 2 runs (180 to 181 atoms): 2,397 to 2,976 s each on 16 vCPUs (AMD EPYC).", "r²SCAN single point with half a core hole, and its absorption at that density, in VASP, 2 runs (180 to 181 atoms): 1,936 to 3,412 s each on 16 vCPUs (AMD EPYC, Intel Xeon).", "LAK single point with a core hole, and its absorption at that density, in VASP, 2 runs (180 to 181 atoms): 2,117 to 3,083 s each on 16 vCPUs (Intel Xeon).", "LAK ground state, with core levels and field gradients, in VASP, 2 runs (180 to 181 atoms): 820 to 957 s each on 16 vCPUs (AMD EPYC)."]}